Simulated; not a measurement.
{"material": "amorphous Sb₅₀Ge₆Te₂₈S₁₆", "family": "selector and phase-change alloys", "design": {"base": "Sb", "second": "Ge", "second_percent": 6, "third": "S", "third_percent": 16, "fourth": "Te", "fourth_percent": 28}, "nominal_atomic_percent": {"Ge": 6.0, "S": 16.0, "Sb": 50.0, "Te": 28.0}, "method": "One cell of this glass, which learned potentials quenched from the melt and DFT then relaxed. One cell's values scatter about the glass's. The melts were cooled under a load, which was chosen to bring six trial glasses near their measured densities. So fast a quench leaves more disorder than a real glass has, and the composition may really crystallise or unmix. VASP then calculated the cells in r²SCAN+rVV10 at one k-point, without spin. A cell counts as relaxed if no force is over 0.15 eV/Å. A learned potential proposes how the ions follow a strain or a field, and directions in which it slides are pinned. That can leave one cell's modulus a fifth too high. The moduli are Voigt's averages, an upper bound. Neighbours are counted within 0.4 Å of the sum of their covalent radii but not across four-membered rings, and their means are over the atoms. The mean bond length averages each kind of bond's median. The formation energy is from the elements' crystals and molecules, whose runs had their own cutoff and k-meshes, with no correction. The electrons' responses are plain r²SCAN's. The spectrum is of independent electrons on a finer mesh, with the empty bands raised by HSE06's shift. Tauc's line is fitted where α is 100,000 to 400,000 per cm. The index is at 1550 nm, from that spectrum alone. The index leaves out the defects' absorption, below the Tauc gap or under 0.25 eV in r²SCAN. A nearly gapless cell's index can be a fifth from the others'.", "check_against_measurements": {"summary": "Against measurements on chalcogenide films and glasses, this method's mean error, and its root-mean-square error in a change, were: density 3% low and 4% (32 cases, and 1 with no value); Young's modulus 14% low and 20% (32 cases); index 7% high and 11% (18 cases); dielectric constant κ 4% high and 24% (8 cases, and 2 with no value); Tauc gap 22% low and 29% (27 cases). Over amorphous materials of all sorts, they were 1% high and 2% for 50 bond lengths, and 1% high and 13% for 53 coordination numbers. Between like materials the Tauc gap did no better than predicting no change. There were too few cases to judge dielectric constant κ. No formation energy or thermal conductivity was compared.", "properties": {"density": {"bar": "met", "least_change_taken_as_resolved": "10%"}, "Young's modulus": {"bar": "missed, with an error in a change of 20%, against a bar of 13% and 44% for predicting no change", "least_change_taken_as_resolved": "22%"}, "refractive index": {"bar": "missed, with an error in a change of 11%, against a bar of 3.5% and 22% for predicting no change", "least_change_taken_as_resolved": "13%"}, "mean bond length": {"bar": "missed, with an error in a change of 2.7% among films, against a bar of 2% and 22% for predicting no change", "least_change_taken_as_resolved": "4%"}, "mean coordination number": {"bar": "missed, with an error in a change of 13% (15% among films), against a bar of 10% and 69% for predicting no change", "least_change_taken_as_resolved": "17%"}}, "failed": {"Tauc gap, between like materials": "an error in a change of 29%, against a bar of 9% and 24% for predicting no change"}}, "atoms_in_the_cell": {"Ge": 6, "S": 16, "Sb": 50, "Te": 28}, "density_g_per_cm3": 5.506, "youngs_modulus_gpa": 22.646, "mean_coordination": 2.76, "mean_bond_length_angstrom": 2.769, "formation_energy_ev_per_atom": -0.011, "bulk_modulus_gpa": 17.82, "shear_modulus_gpa": 8.79, "failures": [], "structure_from_the_learned_potential": {"cubic_cell_side_angstrom": 14.549, "positions_angstrom": {"Ge": [[6.376, 7.336, 7.717], [3.685, 6.171, 4.595], [4.329, 0.84, 9.055], [11.192, 3.925, 14.104], [6.263, 4.082, 10.262], [4.448, 4.483, 8.464]], "S": [[10.076, 5.298, 1.1], [11.865, 2.327, 1.013], [7.502, 5.985, 10.614], [10.573, 12.568, 1.522], [10.392, 13.122, 9.511], [6.311, 5.152, 7.185], [5.223, 7.893, 1.651], [4.537, 7.732, 8.922], [2.198, 5.703, 2.951], [5.581, 3.962, 12.448], [0.373, 2.976, 1.991], [6.12, 13.933, 9.085], [13.402, 8.934, 0.096], [4.499, 2.386, 7.452], [5.955, 12.057, 6.021], [3.486, 2.449, 4.023]], "Sb": [[11.545, 1.909, 7.341], [7.613, 1.21, 7.308], [7.336, 10.121, 10.819], [2.337, 6.752, 13.673], [0.843, 7.03, 9.318], [4.194, 1.739, 0.934], [1.529, 14.477, 2.626], [8.495, 11.778, 0.507], [13.845, 12.736, 1.966], [10.823, 7.185, 5.354], [8.711, 7.894, 8.941], [5.42, 1.526, 12.815], [6.613, 8.842, 5.549], [4.787, 11.797, 8.159], [2.281, 5.217, 11.11], [12.619, 14.318, 9.339], [8.988, 13.168, 7.495], [13.085, 7.239, 2.027], [7.923, 1.898, 10.093], [5.192, 6.293, 14.276], [7.722, 8.088, 1.855], [2.992, 1.521, 11.273], [11.648, 13.217, 13.972], [13.772, 3.709, 7.185], [5.003, 14.235, 5.193], [1.076, 11.829, 5.691], [13.454, 10.81, 4.089], [5.553, 7.857, 11.257], [11.997, 0.801, 4.7], [5.401, 4.079, 4.316], [1.329, 3.712, 4.175], [9.389, 14.371, 12.423], [1.992, 3.565, 0.27], [3.963, 8.836, 4.393], [14.303, 3.698, 11.286], [12.848, 5.519, 9.236], [10.078, 5.528, 7.87], [0.575, 8.57, 3.629], [10.319, 3.468, 10.071], [0.856, 10.997, 9.706], [10.428, 3.442, 2.667], [13.497, 11.871, 7.736], [4.817, 10.959, 14.289], [0.404, 11.026, 14.449], [2.911, 13.209, 11.451], [10.892, 8.946, 14.035], [11.345, 6.883, 11.943], [9.244, 4.834, 12.411], [6.7, 13.999, 1.104], [12.033, 9.471, 8.36]], "Te": [[2.39, 5.435, 6.751], [2.652, 9.674, 6.836], [14.133, 8.859, 11.091], [7.839, 8.772, 13.219], [0.58, 1.938, 8.963], [7.343, 0.33, 3.706], [7.53, 10.687, 2.928], [0.25, 0.48, 5.184], [3.224, 9.386, 12.42], [11.704, 1.45, 11.806], [11.217, 11.006, 12.18], [6.037, 12.497, 12.239], [13.416, 7.915, 6.433], [7.719, 6.543, 4.28], [14.548, 13.064, 11.438], [3.502, 12.583, 3.413], [9.297, 3.214, 6.044], [5.919, 3.993, 1.467], [10.86, 12.848, 5.37], [8.364, 1.452, 14.511], [2.884, 13.137, 14.304], [12.408, 4.882, 4.213], [10.926, 8.826, 2.908], [0.536, 1.68, 13.338], [13.301, 5.494, 13.511], [9.616, 9.725, 6.785], [2.154, 9.515, 1.468], [2.652, 13.669, 7.915]]}}, "structure_relaxed_by_dft": {"cubic_cell_side_angstrom": 14.736, "positions_angstrom": {"Ge": [[6.448, 7.336, 7.782], [3.626, 6.287, 4.549], [4.473, 0.824, 9.215], [11.368, 4.269, 14.338], [6.357, 3.97, 10.329], [4.451, 4.518, 8.598]], "S": [[10.226, 5.69, 1.058], [11.913, 2.656, 1.1], [7.539, 5.993, 10.714], [10.736, 12.32, 1.385], [10.489, 13.3, 9.623], [6.341, 5.173, 7.261], [5.256, 7.916, 1.516], [4.649, 7.792, 9.056], [2.166, 5.761, 2.877], [5.839, 3.838, 12.6], [0.403, 2.955, 1.994], [6.279, 14.068, 9.233], [13.53, 9.193, 0.138], [4.671, 2.369, 7.61], [6.083, 12.349, 6.012], [3.444, 2.543, 4.093]], "Sb": [[11.821, 1.998, 7.397], [7.775, 1.206, 7.439], [7.477, 10.065, 11.098], [2.401, 6.841, 13.8], [0.819, 7.118, 9.432], [4.321, 1.734, 1.001], [1.473, 14.707, 2.684], [8.51, 11.824, 0.457], [13.99, 12.959, 2.066], [10.916, 7.36, 5.401], [8.806, 7.822, 9.055], [5.502, 1.456, 13.055], [6.625, 8.935, 5.64], [4.982, 12.067, 8.19], [2.244, 5.241, 11.283], [12.652, 14.515, 9.539], [9.145, 13.356, 7.533], [13.119, 7.468, 2.072], [8.194, 1.918, 10.208], [5.307, 6.281, 14.38], [7.749, 8.151, 1.866], [3.097, 1.485, 11.457], [11.696, 13.223, 14.052], [14.02, 3.862, 7.334], [5.066, 14.489, 5.176], [1.106, 11.981, 5.809], [13.636, 11.025, 4.173], [5.605, 7.797, 11.374], [12.26, 0.914, 4.741], [5.341, 4.166, 4.347], [1.28, 3.847, 4.181], [9.449, 14.5, 12.626], [2.093, 3.539, 0.349], [4.017, 8.966, 4.408], [14.482, 3.715, 11.564], [13.066, 5.557, 9.462], [10.368, 5.613, 8.01], [0.475, 8.7, 3.713], [10.524, 3.579, 10.207], [0.889, 11.146, 9.811], [10.502, 3.878, 2.697], [13.695, 12.035, 7.868], [4.7, 10.837, 14.453], [0.322, 11.231, 14.697], [2.97, 13.349, 11.625], [11.021, 9.11, 14.194], [11.559, 7.045, 12.145], [9.424, 4.976, 12.541], [6.854, 14.184, 1.114], [12.131, 9.673, 8.466]], "Te": [[2.359, 5.586, 6.7], [2.746, 9.806, 6.827], [14.262, 8.996, 11.135], [8.014, 8.614, 13.419], [0.69, 2.163, 9.122], [7.477, 0.291, 3.711], [7.412, 10.778, 2.855], [0.302, 0.492, 5.269], [3.154, 9.38, 12.467], [11.814, 1.301, 12.019], [11.206, 11.053, 12.19], [6.101, 12.271, 12.443], [13.493, 8.052, 6.555], [7.692, 6.655, 4.335], [0.077, 13.224, 11.545], [3.454, 12.797, 3.503], [9.517, 3.12, 6.13], [5.96, 4.02, 1.507], [11.019, 13.198, 5.425], [8.612, 1.39, 0.078], [3.012, 13.216, 14.474], [12.601, 5.116, 4.235], [11.005, 9.097, 3.08], [0.655, 1.681, 13.52], [13.544, 5.723, 13.755], [9.694, 9.792, 6.944], [2.054, 9.704, 1.555], [2.797, 13.867, 7.988]]}}, "run_times": ["melt and quench on a learned NEP in LAMMPS, and an anneal on PET-MAD-S 1.6, 6 runs (100 atoms): 1,234 to 1,590 s each on 4 vCPUs (AMD EPYC).", "r²SCAN+rVV10 relaxation in VASP, 6 runs (100 atoms): 895 to 1,556 s each on 16 vCPUs (AMD EPYC, Intel Xeon).", "r²SCAN response to a field in VASP, 3 runs (100 atoms): 2,822 to 8,362 s each on 16 vCPUs (AMD EPYC, Intel Xeon).", "r²SCAN+rVV10 force constants in VASP, 3 runs (100 atoms): 929 to 1,423 s each on 16 vCPUs (AMD EPYC, Intel Xeon).", "r²SCAN+rVV10 elastic constants in VASP, 6 runs (100 atoms): 1,201 to 1,888 s each on 16 vCPUs (AMD EPYC, Intel Xeon).", "HSE06 levels in VASP, 4 runs (100 atoms): 171 to 256 s each on 16 vCPUs (AMD EPYC, Intel Xeon).", "r²SCAN optical spectrum in VASP, 4 runs (100 atoms): 407 to 1,268 s each on 16 vCPUs (AMD EPYC, Intel Xeon).", "r²SCAN response to a field in VASP, with no result: 18,796 s on 16 vCPUs (AMD EPYC)."]}